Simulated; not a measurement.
{"formula": "CsRbFe2Br8", "space_group": "P-1", "property": "magnetic ground state among collinear orders", "method": {"name": "r²SCAN+U+rVV10 (U = 2.5 eV on Fe)", "program": "dft", "known_error": "On oxides and halides with a U in our tests, it told rightly whether a magnet has a net moment or is an antiferromagnet in 158 of 184, missed measured ordered moments by 0.3 μB on average, and gave an order to 10 of 11 that really have none. Its competing phases and elements may have used any of our builds. Put on one zero, their energies agreed within 0.13 meV per atom in nine of ten, but about one magnetic run in fifty ended in another state."}, "notes": ["The moments are spins alone, and a site's is that within a sphere whose radius is about 0.4 of its atom's shortest bond.", "A label such as Br3 counts that element's sites, in the structure's order.", "In our tests on five chlorides and bromides, the gap in r²SCAN with a U was up to 1.5 eV too narrow."], "caution": "Some of these results are doubtful; see the notes after them.", "structure": {"cell": {"a": 6.375, "b": 6.514, "c": 11.477, "alpha": 89.46, "beta": 89.19, "gamma": 71.88}, "sites": [["Cs", "1a", 0, 0, 0], ["Rb", "1b", 0, 0, 0.5], ["Fe", "2i", 0.4921, 0.4244, 0.2556], ["Br", "2i", 0.1264, 0.6188, 0.7443], ["Br", "2i", 0.2982, 0.7962, 0.2567], ["Br", "2i", 0.4134, 0.2633, 0.428], ["Br", "2i", 0.4148, 0.2714, 0.0825]], "relaxed_in": "r²SCAN+U+rVV10 (U = 2.5 eV on Fe)", "starting_structure": "a calculated one from the Alexandria database"}, "values": {"magnetic_order": "antiferromagnetic", "kind_of_order_is_decided_in_this_method": true, "net_moment_μB_per_formula_unit": 0.0, "site_moments_μB": {"Fe": [3.89, -3.89], "Br3": [0.13, -0.13], "Br4": [0.13, -0.13], "Br1": [0.13, -0.13], "Br2": [0.13, -0.13]}, "list_of_orders_from_another_structure_or_filling": [{"order": "the ground state's order (spins opposed in none of the Fe–Fe pairs at 5.67 Å, none at 5.91 Å and half at 6.51 Å)", "energy_meV_per_magnetic_atom": -4.1}, {"order": "spins opposed in all of the Fe–Fe pairs at 5.67 Å, none at 5.91 Å and half at 6.51 Å", "energy_meV_per_magnetic_atom": -3.7}, {"order": "spins opposed in none of the Fe–Fe pairs at 5.67 Å, all at 5.91 Å and half at 6.51 Å", "energy_meV_per_magnetic_atom": -3.6}, {"order": "spins opposed in all of the Fe–Fe pairs at 5.67 Å, all at 5.91 Å and half at 6.51 Å", "energy_meV_per_magnetic_atom": -3.1}, {"order": "parallel spins", "energy_meV_per_magnetic_atom": 0}]}, "ground_state": {"method": "r²SCAN+U+rVV10", "program": "dft", "energy_above_hull_meV_per_atom": 33}, "notes_on_the_results": {"notes": ["By their coarse meshes of k-points, the list's energies can be several meV off.", "The runs in the list of orders had another structure, spin state or filling of the orbitals than the ground state, so their energies don't measure the coupling of its spins.", "The crystal's relaxation began in space group C2/m with 12 atoms in the primitive cell, and didn't keep that symmetry.", "Spins are parallel out to 6.38 Å, and opposed in all of the Fe–Fe pairs at 6.51 Å and in all at 7.57 Å. The spins form alternating (2 −1 0) layers, 2.4 Å apart.", "This is the lowest state found from 18 collinear starts. The list's distances and energies, per Fe, are from rougher runs with fewer k-points, on the structure to which parallel spins first relaxed. With the two compared states relaxed and with the full k-points, this state lies 6.7 meV per Fe below parallel spins. The list leaves out further states, from −0.5 up.", "Parallel spins gain 28 meV per Fe by a distortion that changes the crystal's symmetry, to which an opposed order led, and the comparison allows for that."]}}